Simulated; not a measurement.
{"series": "Permittivity and gap: rutile TiO₂ with 2 Al for Ti and 1 O vacancy in 8 formula units, in the lowest arrangement found, as a (110) film under biaxial strain", "what_changes": "the strain", "about": "These values are gathered from the members' own records, and the series may have further members that aren't given here. A pair of members is compared in the methods that have both. The methods disagree on it if two put it in opposite orders, each by more than any stated margin, and it's otherwise too close to tell if one is within that margin. Signs are counted likewise. A percentage is null where the mean size is within the margin. Agreement between methods doesn't show that they're right.", "quantities": [{"quantity": "1000 over the static permittivity normal to the film", "methods_and_checks": ["DFT in VASP at 0 K, in small ordered cells, from structures that the learned potential PET-MAD proposed. Each functional has its own relaxations. A ferroelectric cell's permittivity is that of one frozen domain. So a dopant or strain that makes it more polar can lower it here, and yet raise it at room temperature, by bringing the Curie point nearer. No such permittivity has a check against measurements. Of the checks against measurements that bear on such cells, r²SCAN+rVV10 passed 1 and missed 4, as the members' records say. It missed the check of changes with doping and alloying. A doped cell is one arrangement in one shape of cell, either of which can decide the sign of a change. Undoped rutile TiO₂ is much too soft here. Its permittivity in r²SCAN+rVV10 is about 270 along a and 440 along c, against a measured 90 and 167 at room temperature, and 115 and 251 at 4 K (Samara and Peercy). So it probably turns polar too readily with strain or dopants. In PBEsol even the stress-free crystal distorts, by its vibration at (½, ½, ¼), which the real one doesn't."], "members": [{"member": "−2%", "note": "As the cell repeats, its added Al atoms form endless sheets of sites under 4.7 Å apart. By formal charges, its ions' shifts give a polarisation in µC/cm² of 17 in r²SCAN+rVV10, 18.5 in PBEsol and 16.2 in the LDA.", "r²SCAN+rVV10": 42.2, "PBEsol": 44.3, "LDA": 39.9}, {"member": "−1%", "note": "As the cell repeats, its added Al atoms form endless sheets of sites under 4.7 Å apart. By formal charges, its ions' shifts give a polarisation in µC/cm² of 14.3 in r²SCAN+rVV10, 15.6 in PBEsol and 13.4 in the LDA. Its own record lists a doubt.", "r²SCAN+rVV10": 36.9, "PBEsol": 39.0, "LDA": 33.9}, {"member": "0%", "note": "As the cell repeats, its added Al atoms form endless sheets of sites under 4.7 Å apart. By formal charges, its ions' shifts give a polarisation in µC/cm² of 12.4 in r²SCAN+rVV10, 13.7 in PBEsol and 11.5 in the LDA.", "r²SCAN+rVV10": 32.6, "PBEsol": 34.7, "LDA": 28.7}, {"member": "+1%", "note": "As the cell repeats, its added Al atoms form endless sheets of sites under 4.7 Å apart. By formal charges, its ions' shifts give a polarisation in µC/cm² of 11.7 in r²SCAN+rVV10, 13.3 in PBEsol and 10.7 in the LDA. Its own record lists a doubt.", "r²SCAN+rVV10": 28.7, "PBEsol": 30.6, "LDA": 24.3}, {"member": "+2%", "note": "As the cell repeats, its added Al atoms form endless sheets of sites under 4.7 Å apart. By formal charges, its ions' shifts give a polarisation in µC/cm² of 14.5 in r²SCAN+rVV10, 16.7 in PBEsol and 13.8 in the LDA. Its own record lists a doubt.", "r²SCAN+rVV10": 24.4, "PBEsol": 25.8, "LDA": 19.1}], "agreement": {"margin": 0.5, "all methods": {"on_each_member's_sign": {"agree": 5, "disagree": 0}, "on_each_pair's_order": {"agree": 10, "disagree": 0}}, "PBEsol against r²SCAN+rVV10": {"on_each_member's_sign": {"agree": 5, "disagree": 0}, "on_each_pair's_order": {"agree": 10, "disagree": 0}, "mean_difference": 1.92, "mean_absolute_difference_as_percent_of_the_mean_size": 5.8, "mean_absolute_difference_in_changes_between_members_as_percent_of_their_mean_size": 3.7}, "LDA against r²SCAN+rVV10": {"on_each_member's_sign": {"agree": 5, "disagree": 0}, "on_each_pair's_order": {"agree": 10, "disagree": 0}, "mean_difference": -3.78, "mean_absolute_difference_as_percent_of_the_mean_size": 11.5, "mean_absolute_difference_in_changes_between_members_as_percent_of_their_mean_size": 16.9}}}, {"quantity": "1000 over the mean static permittivity", "methods_and_checks": ["DFT in VASP at 0 K, in small ordered cells, from structures that the learned potential PET-MAD proposed. Each functional has its own relaxations. A ferroelectric cell's permittivity is that of one frozen domain. So a dopant or strain that makes it more polar can lower it here, and yet raise it at room temperature, by bringing the Curie point nearer. No such permittivity has a check against measurements. Of the checks against measurements that bear on such cells, r²SCAN+rVV10 passed 1 and missed 4, as the members' records say. It missed the check of changes with doping and alloying. A doped cell is one arrangement in one shape of cell, either of which can decide the sign of a change. Undoped rutile TiO₂ is much too soft here. Its permittivity in r²SCAN+rVV10 is about 270 along a and 440 along c, against a measured 90 and 167 at room temperature, and 115 and 251 at 4 K (Samara and Peercy). So it probably turns polar too readily with strain or dopants. In PBEsol even the stress-free crystal distorts, by its vibration at (½, ½, ¼), which the real one doesn't."], "members": [{"member": "−2%", "note": "As the cell repeats, its added Al atoms form endless sheets of sites under 4.7 Å apart. By formal charges, its ions' shifts give a polarisation in µC/cm² of 17 in r²SCAN+rVV10, 18.5 in PBEsol and 16.2 in the LDA.", "r²SCAN+rVV10": 37.5, "PBEsol": 36.8, "LDA": 36.9}, {"member": "−1%", "note": "As the cell repeats, its added Al atoms form endless sheets of sites under 4.7 Å apart. By formal charges, its ions' shifts give a polarisation in µC/cm² of 14.3 in r²SCAN+rVV10, 15.6 in PBEsol and 13.4 in the LDA. Its own record lists a doubt.", "r²SCAN+rVV10": 30.9, "PBEsol": 29.7, "LDA": 30.2}, {"member": "0%", "note": "As the cell repeats, its added Al atoms form endless sheets of sites under 4.7 Å apart. By formal charges, its ions' shifts give a polarisation in µC/cm² of 12.4 in r²SCAN+rVV10, 13.7 in PBEsol and 11.5 in the LDA.", "r²SCAN+rVV10": 23.8, "PBEsol": 22.0, "LDA": 23.1}, {"member": "+1%", "note": "As the cell repeats, its added Al atoms form endless sheets of sites under 4.7 Å apart. By formal charges, its ions' shifts give a polarisation in µC/cm² of 11.7 in r²SCAN+rVV10, 13.3 in PBEsol and 10.7 in the LDA. Its own record lists a doubt.", "r²SCAN+rVV10": 16.6, "PBEsol": 15.8, "LDA": 15.6}, {"member": "+2%", "note": "As the cell repeats, its added Al atoms form endless sheets of sites under 4.7 Å apart. By formal charges, its ions' shifts give a polarisation in µC/cm² of 14.5 in r²SCAN+rVV10, 16.7 in PBEsol and 13.8 in the LDA. Its own record lists a doubt.", "r²SCAN+rVV10": 18.1, "PBEsol": 19.9, "LDA": 16.6}], "agreement": {"margin": 0.5, "all methods": {"on_each_member's_sign": {"agree": 5, "disagree": 0}, "on_each_pair's_order": {"agree": 10, "disagree": 0}}, "PBEsol against r²SCAN+rVV10": {"on_each_member's_sign": {"agree": 5, "disagree": 0}, "on_each_pair's_order": {"agree": 10, "disagree": 0}, "mean_difference": -0.54, "mean_absolute_difference_as_percent_of_the_mean_size": 5.0, "mean_absolute_difference_in_changes_between_members_as_percent_of_their_mean_size": 14.1}, "LDA against r²SCAN+rVV10": {"on_each_member's_sign": {"agree": 5, "disagree": 0}, "on_each_pair's_order": {"agree": 10, "disagree": 0}, "mean_difference": -0.9, "mean_absolute_difference_as_percent_of_the_mean_size": 3.5, "mean_absolute_difference_in_changes_between_members_as_percent_of_their_mean_size": 3.8}}}, {"quantity": "the permittivity between fields of ±1 MV/cm normal to the film", "methods_and_checks": ["DFT in VASP at 0 K, in small ordered cells, from structures that the learned potential PET-MAD proposed. Each functional has its own relaxations. Of the checks against measurements that bear on such cells, r²SCAN+rVV10 passed none and missed 1, as the members' records say. A doped cell is one arrangement in one shape of cell, either of which can decide the sign of a change."], "members": [{"member": "−2%", "note": "As the cell repeats, its added Al atoms form endless sheets of sites under 4.7 Å apart.", "r²SCAN+rVV10": 23.7, "PBEsol": 22.5, "LDA": 25.0}, {"member": "−1%", "note": "As the cell repeats, its added Al atoms form endless sheets of sites under 4.7 Å apart. Its own record lists a doubt.", "r²SCAN+rVV10": 27.4, "PBEsol": 25.6, "LDA": 29.7}, {"member": "0%", "note": "As the cell repeats, its added Al atoms form endless sheets of sites under 4.7 Å apart.", "r²SCAN+rVV10": 31.2, "PBEsol": 28.9, "LDA": 35.8}, {"member": "+1%", "note": "As the cell repeats, its added Al atoms form endless sheets of sites under 4.7 Å apart. Its own record lists a doubt.", "r²SCAN+rVV10": 35.9, "PBEsol": 33.3, "LDA": 44.4}, {"member": "+2%", "note": "As the cell repeats, its added Al atoms form endless sheets of sites under 4.7 Å apart. Its own record lists a doubt.", "r²SCAN+rVV10": 44.7, "PBEsol": 41.1, "LDA": 134.0}], "agreement": {"margin": 1.2, "all methods": {"on_each_member's_sign": {"agree": 5, "disagree": 0}, "on_each_pair's_order": {"agree": 10, "disagree": 0}}, "PBEsol against r²SCAN+rVV10": {"on_each_member's_sign": {"agree": 5, "disagree": 0}, "on_each_pair's_order": {"agree": 10, "disagree": 0}, "mean_difference": -2.3, "mean_absolute_difference_as_percent_of_the_mean_size": 7.1, "mean_absolute_difference_in_changes_between_members_as_percent_of_their_mean_size": 11.1}, "LDA against r²SCAN+rVV10": {"on_each_member's_sign": {"agree": 5, "disagree": 0}, "on_each_pair's_order": {"agree": 10, "disagree": 0}, "mean_difference": 21.2, "mean_absolute_difference_as_percent_of_the_mean_size": 65.1, "mean_absolute_difference_in_changes_between_members_as_percent_of_their_mean_size": 360.8}}}, {"quantity": "the gap, in eV", "methods_and_checks": ["DFT in VASP at 0 K, in small ordered cells, from structures that the learned potential PET-MAD proposed. Each functional has its own relaxations, but for the hybrids and any G₀W₀, which are on the r²SCAN+rVV10 structures. Of the checks against measurements that bear on such cells, HSE06 passed 1 and missed none, as the members' records say. A doped cell is one arrangement in one shape of cell, either of which can decide the sign of a change."], "members": [{"member": "−2%", "note": "As the cell repeats, its added Al atoms form endless sheets of sites under 4.7 Å apart.", "r²SCAN+rVV10": 2.59, "PBEsol": 2.19, "LDA": 2.15, "HSE06": 3.83, "dielectric-dependent hybrid": 3.86}, {"member": "−1%", "note": "As the cell repeats, its added Al atoms form endless sheets of sites under 4.7 Å apart. Its own record lists a doubt.", "r²SCAN+rVV10": 2.57, "PBEsol": 2.17, "LDA": 2.14, "HSE06": 3.81, "dielectric-dependent hybrid": 3.81}, {"member": "0%", "note": "As the cell repeats, its added Al atoms form endless sheets of sites under 4.7 Å apart.", "r²SCAN+rVV10": 2.57, "PBEsol": 2.17, "LDA": 2.14, "HSE06": 3.8, "dielectric-dependent hybrid": 3.78}, {"member": "+1%", "note": "As the cell repeats, its added Al atoms form endless sheets of sites under 4.7 Å apart. Its own record lists a doubt.", "r²SCAN+rVV10": 2.57, "PBEsol": 2.2, "LDA": 2.14, "HSE06": 3.81, "dielectric-dependent hybrid": 3.77}, {"member": "+2%", "note": "As the cell repeats, its added Al atoms form endless sheets of sites under 4.7 Å apart. Its own record lists a doubt.", "r²SCAN+rVV10": 2.58, "PBEsol": 2.22, "LDA": 2.19, "HSE06": 3.84, "dielectric-dependent hybrid": 3.81}], "agreement": {"margin": 0.02, "all methods": {"on_each_member's_sign": {"agree": 5, "disagree": 0}, "on_each_pair's_order": {"agree": 0, "disagree": 2, "too_close_to_tell": 8}}, "PBEsol against r²SCAN+rVV10": {"on_each_member's_sign": {"agree": 5, "disagree": 0}, "on_each_pair's_order": {"agree": 0, "disagree": 0, "too_close_to_tell": 10}, "mean_difference": -0.386, "mean_absolute_difference_as_percent_of_the_mean_size": 15.0, "mean_absolute_difference_in_changes_between_members_as_percent_of_their_mean_size": null}, "LDA against r²SCAN+rVV10": {"on_each_member's_sign": {"agree": 5, "disagree": 0}, "on_each_pair's_order": {"agree": 0, "disagree": 0, "too_close_to_tell": 10}, "mean_difference": -0.424, "mean_absolute_difference_as_percent_of_the_mean_size": 16.5, "mean_absolute_difference_in_changes_between_members_as_percent_of_their_mean_size": null}, "HSE06 against r²SCAN+rVV10": {"on_each_member's_sign": {"agree": 5, "disagree": 0}, "on_each_pair's_order": {"agree": 0, "disagree": 0, "too_close_to_tell": 10}, "mean_difference": 1.24, "mean_absolute_difference_as_percent_of_the_mean_size": 48.2, "mean_absolute_difference_in_changes_between_members_as_percent_of_their_mean_size": null}, "dielectric-dependent hybrid against r²SCAN+rVV10": {"on_each_member's_sign": {"agree": 5, "disagree": 0}, "on_each_pair's_order": {"agree": 0, "disagree": 0, "too_close_to_tell": 10}, "mean_difference": 1.23, "mean_absolute_difference_as_percent_of_the_mean_size": 47.7, "mean_absolute_difference_in_changes_between_members_as_percent_of_their_mean_size": null}}}]}